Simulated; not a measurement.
{"fragment": "OSiO", "formula": "SiO2", "face": "PtSi(011)", "about": "Part of a survey of atoms and small clusters of C, B, Si and P, some with N or O, which a precursor or co-reactant might leave in the thermal atomic layer deposition of PtSi on itself. The slab was cut from the crystal at rev-vdW-DF2's lattice (a = 5.657, b = 3.626, c = 5.967 Å), and is 8.2 Å thick, with its lowest 50% of atoms held and Si outermost. In rev-vdW-DF2 it had the lowest surface energy of 37 endings of 9 low-index faces that aren't polar, each in its smallest cell, at chemical potentials midway between those of the film's equilibria with its two neighbouring solids. In rev-vdW-DF2's tests of this slab with Cl, CO and an adatom, a finer k-mesh than the energies' moved an energy of adsorption by up to 0.02 eV (1.4%), and more held layers by 0.11 eV (9.7%), where the percentages are of those energies' mean size.", "method": "Plane-wave PAW DFT. rev-vdW-DF2 made the structures and vibrations, from starts that learned potentials proposed, and r²SCAN+rVV10, optB88-vdW and RPBE are single points on those structures. optB88-vdW is close kin to rev-vdW-DF2, so their agreement shows little, and RPBE has no dispersion, so it binds large fragments too weakly. A star marks what is adsorbed. Each fragment is alone in its cell on a clean face, where a film that grows is crowded and rough. Energies are electronic, with no zero-point energy unless they say so. The slab is Pt48Si48, with its lowest 48 atoms held, in a cell of 1.58 nm² by 25 Å, with a dipole correction. Its k-mesh is 2×2 shifted for structures and 2×2 shifted for energies, which are extrapolated from a Gaussian smearing of 0.2 eV. Each energy had a search for lower electronic states. rev-vdW-DF2's also tested for a magnet, and the other methods have spin only where it found one. Free molecules and solids were relaxed in rev-vdW-DF2 too, in cells and meshes of their own, and each method has one cutoff for them and the slab. Atoms count as bonded within 1.22 times the sum of their covalent radii plus 0.1 Å, and hollows of different stacking aren't told apart. Wavenumbers are with the slab held still, so by the reduced mass the stretch of a bond to one of its atoms is too low, by up to about half where that atom is much the lighter.", "search": "The learned potential PET-MAD relaxed 112 starts, which were made by docking it at random sites. It then tried 64 changes to the lowest. Another learned potential relaxed 144 more starts. DFT relaxed 4 of the proposed structures.", "known_errors": ["Against 9 binding energies of H, O and small molecules on Ru, Rh and Ir, derived from measurements, the mean absolute error was 0.33 eV (29% of the mean size) in rev-vdW-DF2, 0.49 (43%) in r²SCAN+rVV10, 0.33 (29%) in optB88-vdW and 0.29 (25%) in RPBE. In rev-vdW-DF2, all of them were too strong. RPBE's error is mostly that of NH₃ and two alkanes, which it binds too weakly or not at all. In rev-vdW-DF2, 7 differences between them of over 0.2 eV (0.61 on average) were 25% off, and 100% had the right sign. So rev-vdW-DF2 missed our pass mark (0.2 eV and 25%, with differences under 50% off and 85% right in sign). Trends between faces are barely tested. No measured case had a halogen, a precursor or a large ligand, or was on Mo or a compound.", "No measured case had B, Si, P, a bare cluster or a C–C scission, and the error in an energy of formation grows with each atom.", "A random 75 early fragments were searched again, about three times as hard and from another seed. In rev-vdW-DF2 that found a state over 0.1 eV lower (3% of a mean formation energy) in 6 of them, by at most 0.8 eV. The larger ones among them had had about 50 to 65 starts on PET-MAD, where later ones have 112."], "formation_energy_eV": {"reaction": "2 H2O(g) + SiH4(g) → OSiO* + 4 H2(g)", "rev-vdW-DF2": -3.07, "r²SCAN+rVV10": -3.18, "optB88-vdW": -3.27, "RPBE": -2.27, "range": "1.00 eV, 34% of their mean size (0.20 eV without RPBE)", "signs": "agree"}, "in_rev-vdW-DF2": {"bonded": "O to 1 Si (×2)", "bonds_to_the_slab_Å": {"O1–Si(s)": [1.66], "O3–Si(s)": [1.66]}, "own_bonds_Å": {"O1–Si2": 1.69, "Si2–O3": 1.69}, "bader_charge_e": -1.58, "bader_charges_e": {"O1": -1.62, "Si2": 1.66, "O3": -1.62}, "work_function_eV": {"clean": 5.07, "with_it": 5.06}, "largest_move_of_a_slab_atom_Å": 0.14, "poses_and_their_eV_above_it_on_the_structures_mesh": [["O to 1 Si (×2)", 0.0], ["O to 1 Si (×2); Si to 1 Pt and 2 Si", 0.17], ["O to 1 Si (×2); Si to 2 Pt and 2 Si", 0.55]], "structure_Å": "O1 0.00 0.00 1.55; Si2 -1.04 -0.86 2.56; O3 -2.06 -1.77 1.57; Si(s) 0.13 0.37 -0.06; Si(s) -2.21 -2.10 -0.05"}, "run_times": ["a search for a fragment's poses with the learned potential PET-MAD (99 atoms): 947 s on 16 vCPUs (Intel Xeon).", "relaxations with a learned potential, and not DFT (99 atoms): 33 s on one shared H100.", "rev-vdW-DF2 relaxation of a slab, 5 runs (96 to 99 atoms): 43 to 157 s each on 16 vCPUs (AMD EPYC, Intel Xeon).", "rev-vdW-DF2 single point on a slab, with a search for lower electronic states, 3 runs (96 to 99 atoms): 25 to 380 s each on 16 vCPUs (AMD EPYC).", "r²SCAN+rVV10 single point on a slab, with a search for lower electronic states, 2 runs (96 to 99 atoms): 137 to 157 s each on 16 vCPUs (AMD EPYC).", "optB88-vdW single point on a slab, with a search for lower electronic states, 2 runs (96 to 99 atoms): 42 to 102 s each on 16 vCPUs (AMD EPYC, Intel Xeon).", "RPBE single point on a slab, with a search for lower electronic states, 2 runs (96 to 99 atoms): 25 to 71 s each on 16 vCPUs (AMD EPYC, Intel Xeon).", "rev-vdW-DF2 force constants of an adsorbate by finite differences in the DFT code (99 atoms): 567 s on 16 vCPUs (Intel Xeon)."]}